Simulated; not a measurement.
{"formula": "Ni9Sn2Ge", "space_group": "P4/mmm", "property": "orbital make-up of the electronic states", "method": {"name": "r²SCAN, with Löwdin's projections of the states", "program": "our DFT code", "known_error": "In our tests on 61 crystals, our DFT code and VASP agreed within 0.05 eV on a centre and 1 point on a share nine times in ten, but another choice of orbitals often changes a share by 10 to 60% of itself, and typically moves a centre by 0.1 eV, or by 0.3 for an early metal's d and 0.7 for a metal's p."}, "notes": ["Our DFT code projects the states on free atoms' orbitals, made orthogonal by Löwdin's method, and our own script averages over energy, so counts and shares are approximate.", "A shell's centre is the mean energy of the middle 80% of its filled states, over all its element's atoms, and its marks are the means around their 10% and 90% points. Its count includes its share of the bonds, so a formally empty shell has one too.", "Energies are from the Fermi level, and states are counted down to −12 eV, or −17 for Sn 5s, Sn 5p, Ge 4s and Ge 4p. A shell may have gaps between its marks, so its centre is a mean and needn't be a level. Weight in a distant band can pull a mark far out, and the centre too.", "Densities of states are of both spins, and are converged to about 5%, except beside narrow peaks and in dips. Those at the Fermi level are averaged over about 0.1 eV, so beside a steep edge they take in its tail.", "The rest of the states lies in shells that aren't named, such as most elements' outer s, or in no orbital, as between the atoms. Most metals' empty p shells aren't projected on, so their neighbours' counts and shares take in part of that weight.", "These states are calculated without spin–orbit coupling, which would split Sn 5p."], "caution": "The crystal's structure or ground state is in some doubt; see the notes after the results.", "structure": {"cell": {"a": 3.646, "c": 10.867}, "sites": [["Ni", "1a", 0, 0, 0], ["Ni", "2e", 0, 0.5, 0.5], ["Ni", "2g", 0, 0, 0.328], ["Ni", "4i", 0, 0.5, 0.1549], ["Sn", "2h", 0.5, 0.5, 0.3286], ["Ge", "1c", 0.5, 0.5, 0]], "relaxed_in": "r²SCAN", "starting_structure": "a calculated one from the Alexandria database"}, "values": {"filled_shells": {"Ni 3d": {"electrons_per_atom": 8.9, "centre_eV": -1.85, "lower_mark_eV": -3.7, "upper_mark_eV": -0.6}, "Sn 5s": {"electrons_per_atom": 1.5, "centre_eV": -8.57, "lower_mark_eV": -10.7, "upper_mark_eV": -2.9}, "Sn 5p": {"electrons_per_atom": 2.9, "centre_eV": -4.62, "lower_mark_eV": -7.4, "upper_mark_eV": -2.2}, "Ge 4s": {"electrons_per_atom": 1.5, "centre_eV": -9.75, "lower_mark_eV": -11.6, "upper_mark_eV": -3.4}, "Ge 4p": {"electrons_per_atom": 3.0, "centre_eV": -4.89, "lower_mark_eV": -7.1, "upper_mark_eV": -2.4}}, "states_at_the_fermi_level_per_eV_per_atom": 0.46, "mean_states_per_eV_per_atom_in_ranges_from_the_fermi_level": {"−1.5 to 0 eV": 2.17, "−0.3 to 0 eV": 0.85, "0 to 0.3 eV": 0.29, "0 to 1.5 eV": 0.43}, "shares_at_the_fermi_level_percent": {"Ni 3d": 95, "Sn 5p": 2, "Ge 4p": 1, "the rest": 1}, "states_at_the_fermi_level_per_eV_per_atom_of_its_element": {"Ni 3d": 0.59, "Sn 5s": 0.006, "Sn 5p": 0.066, "Ge 4s": 0.001, "Ge 4p": 0.066}}, "ground_state": {"method": "r²SCAN", "program": "our DFT code", "energy_above_hull_meV_per_atom": 9, "magnetic_order": "ferromagnetic", "kind_of_order_is_decided_in_this_method": false}, "notes_on_the_results": {"notes": ["Within 1.5 eV of the Fermi level the density of states, per eV and atom and averaged over about 0.1 eV, is highest (3.92) at −1.20 eV. It stays above half of that from −1.48 to −0.68 eV. Within 1.5 eV of the Fermi level it is lowest (0.24) at +0.20 eV.", "The remaining notes are on the crystal's structure and ground state.", "The magnetic order is undecided, since the lowest states are too close to rank with confidence. DFT often gives a metal weak moments that the real one lacks, so this one's may not be real."]}, "run_times": {"this_property": ["Our DFT code, r²SCAN single point with density of states (12 atoms, 400 k-points, 1,944-point k-mesh for the density of states, spin-polarised): 92 s on 16 vCPUs (AMD EPYC)."]}}